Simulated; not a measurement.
{"formula": "Li2Hg8In3", "space_group": "Cmmm", "property": "core-level shift in X-ray photoemission", "of": {"line": "Hg 4f", "reference": "mercury, in space group 166"}, "method": {"name": "r²SCAN without spin–orbit coupling, with a core electron lifted to the Fermi level on one atom in a supercell of 26 atoms, and the valence electrons relaxed (ΔSCF). Our own script subtracts the reference crystal's result", "program": "VASP 6.6.1", "known_error": "In our tests on 43 lines of metals it missed the measured shifts by 0.3 eV on average, and Pd's and Pt's in intermetallics were about 0.6 too high."}, "notes": ["The sites of Hg are numbered as the structure lists them, and a value without a site is the mean over its atoms.", "A positive shift is a higher binding energy than the reference's. The initial-state part is from the level's depth in the ground state, and the screening part is positive where the hole is screened less well than in the reference. Satellites, vibrations and surfaces are left out.", "The level's depth is from the crystal's own cell, and the screening part from two runs of the supercell with the same settings, with the hole and without. There the hole's atom is a species of its own, and the others may have softer PAW files.", "The reference was calculated at its measured structure."], "structure": {"cell": {"a": 9.43, "b": 14.063, "c": 4.797}, "sites": [["Li", "4i", 0, 0.228, 0], ["Hg", "4j", 0, 0.1315, 0.5], ["Hg", "4j", 0, 0.3407, 0.5], ["Hg", "8p", 0.2227, 0.3592, 0], ["In", "2a", 0, 0, 0], ["In", "4h", 0.2863, 0, 0.5]], "relaxed_in": "r²SCAN", "starting_structure": "a calculated one from the Alexandria database"}, "values": {"binding_energy_from_the_fermi_level_eV": 100.05, "binding_energy_shift_eV": 0.15, "initial_state_part_eV": 0.17, "screening_part_eV": -0.02, "binding_energy_from_the_fermi_level_by_site_eV": {"Hg1": 100.11, "Hg2": 100.05, "Hg3": 100.02}, "binding_energy_shift_by_site_eV": {"Hg1": 0.21, "Hg2": 0.15, "Hg3": 0.12}, "initial_state_part_by_site_eV": {"Hg1": 0.24, "Hg2": 0.19, "Hg3": 0.12}, "screening_part_by_site_eV": {"Hg1": -0.03, "Hg2": -0.04, "Hg3": 0.0}, "counted_from": "the Fermi level", "reference_counted_from": "the Fermi level"}, "ground_state": {"method": "r²SCAN", "program": "our DFT code", "energy_above_hull_meV_per_atom": 43, "magnetic_order": "none"}, "run_times": {"this_property": ["VASP, r²SCAN ground state with its core levels, 2 runs: 39 s (1 atom, 22×22×22 k-mesh) and 8.0 min (13 atoms, 288 k-points) on 16 vCPUs (AMD EPYC).", "VASP, r²SCAN ΔSCF core-level binding energy from a ground state and a core-hole run, 4 runs: from 4.6 min to 5.5 min (both of those: 26 atoms, 48 k-points) on 16 vCPUs (AMD EPYC), summing to 20 min.", "Together these used 7.7 vCPU-hours.", "Its runs, timed or not, include those on its reference."]}}